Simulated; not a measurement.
{"formula": "Cs2ThBr6", "space_group": "P-3m1", "property": "spin–orbit splittings at the band edges", "method": {"name": "r²SCAN with spin–orbit coupling", "program": "dft", "known_error": "In our tests on 11 semiconductors with no atom heavier than tellurium, r²SCAN's split-off energies were typically 5% under the measured ones (in Carrier and Wei, arXiv:cond-mat/0403409), while its gaps are usually too narrow, and its spin splittings have had only one test against measurement (Sakano et al., arXiv:1205.3005)."}, "notes": ["The bands, and so the gap, were made self-consistent with spin–orbit coupling, with no atom moved.", "The crystal has an inversion, which with time reversal keeps every level twofold, so no band's spins are split.", "The remaining notes are on the crystal's structure and ground state.", "The gap of a halide in r²SCAN+rVV10 is typically 25 to 35% too narrow, by our tests."], "caution": "The crystal's structure or ground state is in some doubt; see the notes after the results.", "values": {"r²SCAN_gap_without_the_coupling_eV": 4.37, "r²SCAN_gap_with_the_coupling_eV": 4.27, "valence_top_at": "Γ", "conduction_bottom_at": "A", "valence_spin_splitting_meV": 0, "valence_spin_splitting_coefficient_α_eV_Å": 0, "conduction_spin_splitting_meV": 0, "conduction_spin_splitting_coefficient_α_eV_Å": 0}, "structure": {"cell": {"a": 7.869, "c": 6.312}, "sites": [["Cs", "2d", "1/3", "2/3", 0.2543], ["Th", "1a", 0, 0, 0], ["Br", "6i", 0.1728, 0.8272, 0.7506]], "relaxed_in": "r²SCAN+rVV10", "starting_structure": "a calculated one from the Alexandria database"}, "ground_state": {"method": "r²SCAN+rVV10", "program": "dft", "energy_above_hull_meV_per_atom": 0, "magnetic_order": "none"}, "notes_on_the_results": {"notes": ["Without the coupling, neither edge is a threefold level that lies clear of the other bands, so no split-off energy is given.", "The remaining notes are on the crystal's structure and ground state.", "Learned potentials relaxed some other structures of this formula and put them higher, and DFT didn't calculate them, so one may still be lower."]}, "run_times": {"this_property": ["r²SCAN single point, 2 runs (9 atoms): 9 s (36 k-points) and 14 s (150 k-points) on 4 vCPUs (Intel Xeon).", "r²SCAN single point with band energies, 3 runs (9 atoms, 36 k-points): from 9 s (bands at 25 k-points) to 22 s (bands at 51 k-points) on 4 vCPUs (Intel Xeon), summing to 49 s.", "r²SCAN+SOC single point with band energies (9 atoms, 36 k-points, with a search for the band edges over many further k-points): 8 s on 16 vCPUs (Intel Xeon).", "Together these used 6.9 vCPU-minutes."]}}